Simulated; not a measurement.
{"formula": "Hf8Pd3Ag", "space_group": "P4/mmm", "property": "relaxed structure and formation energy", "method": {"name": "r²SCAN", "program": "dft", "known_error": "On alloys and other crystals with few anions or none in our tests, it missed measured formation enthalpies by 0.05 eV per atom and volumes by 1.5% on average. Its competing phases and elements may have used any of our builds. Put on one zero, their energies agreed within 0.13 meV per atom in nine of ten, but about one magnetic run in fifty ended in another state."}, "notes": ["A learned potential took the relaxation's first steps, and DFT finished it. No distortion of lower symmetry was looked for, except any that an order of spins or orbitals brings, so the crystal may be unstable against one.", "The values with spin–orbit coupling rest on a further run, with no atom moved. All the others leave it out.", "The hull is built from a list of measured and predicted phases of these elements, in the same method. Most of those were relaxed by a learned potential and then loosely by DFT, which in a few left the potential's cell as it was.", "In our tests the cohesive energies of 22 transition metals missed by 0.4 eV per atom on average, and a compound carries its elements' errors in proportion.", "The states at the Fermi level are averaged over about 0.1 eV.", "A label such as Hf1 counts that element's sites, in the structure's order.", "The formation energy is relative to hcp Hf, fcc Pd (ferromagnetic in r²SCAN, unlike the real metal; the moments lower that metal by about 10 meV per Pd atom) and fcc Ag.", "Our list of phases has no other structure of this formula, so none was compared."], "values": {"formation_energy_eV_per_atom": -0.41, "energy_above_hull_meV_per_atom": 2, "cohesive_energy_eV_per_atom": 5.92, "band_gap_eV": 0.0, "states_at_fermi_level_per_eV_per_atom": 0.54, "unenhanced_sommerfeld_coefficient_mJ_per_K2_per_mol_of_atoms": 1.28, "density_g_per_cm3": 13.11, "volume_Å3_per_atom": 19.58, "magnetic_order": "none", "formation_energy_with_spin_orbit_eV_per_atom": -0.411, "band_gap_with_spin_orbit_eV": 0.0, "states_at_fermi_level_with_spin_orbit_per_eV_per_atom": 0.55, "dimensions_of_bonding": 3, "is_polar": false, "nearest_neighbours_Å": {"Hf–Pd": 2.87, "Hf–Ag": 3.0}, "neighbours": {"Hf1, Hf2 and Hf3": "4 Pd at 2.87 to 2.88 Å and 9 Hf at 3.05 to 3.45 Å", "Hf4": "4 Ag at 3.00 Å and 8 Hf (4 at 3.05 and 4 at 3.25 Å)", "Pd1 and Pd2": "8 Hf at 2.87 to 2.88 Å and 4 Pd at 3.25 Å", "Ag": "8 Hf at 3.00 Å and 4 Ag at 3.25 Å [cuboctahedron]"}, "lowest_mixture_of_other_formulas": [{"formula": "Hf2Pd", "space_group": "I4/mmm", "share_of_atoms": 0.75, "formation_energy_eV_per_atom": -0.514, "structure_is_from": "the Materials Project"}, {"formula": "Hf2Ag", "space_group": "I4/mmm", "share_of_atoms": 0.25, "formation_energy_eV_per_atom": -0.105, "structure_is_from": "the Materials Project"}], "energy_above_that_mixture_meV_per_atom": 2}, "structure": {"cell": {"a": 3.255, "c": 22.181}, "sites": [["Hf", "2g", 0, 0, 0.1678], ["Hf", "2g", 0, 0, 0.323], ["Hf", "2h", 0.5, 0.5, 0.0777], ["Hf", "2h", 0.5, 0.5, 0.4134], ["Pd", "1a", 0, 0, 0], ["Pd", "2h", 0.5, 0.5, 0.2459], ["Ag", "1b", 0, 0, 0.5]], "relaxed_in": "r²SCAN", "before_relaxation": {"source": "a guess, made by putting other elements into another crystal's structure, and relaxing or resizing it with learned potentials", "space_group": "P4/mmm", "cell": {"a": 3.234, "c": 22.432}, "sites": [["Hf", "2g", 0, 0, 0.1687], ["Hf", "2g", 0, 0, 0.3241], ["Hf", "2h", 0.5, 0.5, 0.0777], ["Hf", "2h", 0.5, 0.5, 0.4145], ["Pd", "1a", 0, 0, 0], ["Pd", "2h", 0.5, 0.5, 0.2464], ["Ag", "1b", 0, 0, 0.5]]}}, "notes_on_the_results": {"notes": ["The relaxed crystal is itself among the listed phases, one built by analogy with a form of Zr₈Pd₃Ag.", "No lower state came from starting with parallel or opposed spins."]}, "run_times": {"relaxation_and_ground_state": ["The learned potential PET-MAD, first guess at the structure, which DFT may not use (12 atoms): 13 s on 4 vCPUs (AMD EPYC).", "r²SCAN single point, 8 runs (12 atoms): from 10 s (128 k-points, light settings) to 52 s (484 k-points) on 4 vCPUs, summing to 4.5 min.", "r²SCAN single point, 3 runs (24 atoms, spin-polarised, light settings): from 40 s to 53 s (both of those: 64 k-points) on 16 vCPUs (AMD EPYC), summing to 2.2 min.", "r²SCAN relaxation, 2 runs (12 atoms, 5 steps): 16 s (162 k-points) and 38 s (484 k-points) on 16 vCPUs (AMD EPYC).", "r²SCAN single point with band energies (12 atoms, 196 k-points, bands at 120 k-points): 19 s on 16 vCPUs (AMD EPYC).", "r²SCAN single point with density of states (12 atoms, 98 k-points, 784-point k-mesh for the density of states): 11 s on 16 vCPUs (AMD EPYC).", "r²SCAN+SOC single point with density of states (12 atoms, 98 k-points, 784-point k-mesh for the density of states): 47 s on 16 vCPUs (AMD EPYC).", "Together these used 89 vCPU-minutes."]}}